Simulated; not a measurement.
{"material": "amorphous SiO₂/largely crystalline HfO₂ with an oxide layer of 75% Ce and 25% Ac", "family": "dipole layers between amorphous silica and largely crystalline hafnia", "design": {"dopant": "Ac", "codopant": "Ce", "share": 75}, "added_cations_1e14_per_cm2": {"Ac": 1.81, "Ce": 5.44}, "method": "Learned potentials made this structure. NEP89 quenched the two films, and PET-MAD relaxed them, and then, with every mass set to 25 u, melted the middle of the stack at 5000 K, held it at 3200 K for 4.5 ps, cooled it to 1400 K in 9 ps and then to 100 K, and relaxed it. r²SCAN at 500 eV (PAW, Γ point, dipole correction) then relaxed it for up to 12 steps, towards 0.12 eV/Å. Atoms tagged 0 stayed where the potentials put them, and those tagged 2 moved as one body. The undoped stacks' and crystalline oxides' values were calculated beforehand in the DFT code, with the same PAW files. A threshold shift is the vacuum step of a blank, which is the same stack with a layer of HfO₂, less this stack's.", "check_against_measurements": "This method missed its check: for six elements, differences between mean shifts were 0.32 V off, where 0.25 was allowed and predicting no change gives 0.44. That supports a large change's direction, and not its size. The other quantities are unchecked. No measured shift was compared for Ac. No measured shift was compared for Ce.", "limits": "There is no silicon channel, gate metal or fixed charge, and the layer was put at the interface by hand. The potentials have no explicit long-range electrostatics. PET-MAD's energies favour large dipoles more than r²SCAN's do, so it probably exaggerates differences between layers. The slab's free faces can set its gap. The melt's height is fixed by an assumed volume for each oxide, which the added thickness mostly repeats.", "note": "This is one small glass. Its step scatters from glass to glass by 0.6 to 1.2 V, depending on the layer, so only the mean of many is a prediction. A state's shares are as the DFT code divides it among the atoms, and another division would give other shares.", "zero_of_the_shifts": "The blank only adds HfO₂ to HfO₂, which should shift nothing, yet its vacuum step lies 0.26 ± 0.05 V from that of the stack with no layer, for an unknown cause. So the zero of these shifts is unsure by about that much, and those from the blank were mostly more negative than the measured ones.", "threshold_shift_of_all_cells_V": {"mean": -0.595, "standard_error": 0.069, "cells": 121, "mean_from_the_stack_with_no_layer": -0.328}, "r2SCAN": {"vacuum_step_hafnia_less_silica_eV": -1.554, "slab_gap_eV": 0.916, "highest_filled_state_shares": {"O": 0.92, "Si": 0.0, "Hf": 0.04, "Ac": 0.0, "Ce": 0.04}, "lowest_empty_state_shares": {"O": 0.04, "Si": 0.0, "Hf": 0.0, "Ac": 0.0, "Ce": 0.96}, "threshold_shift_V": 0.061, "largest_force_left_eV_per_angstrom": 0.904, "dopants": {"Ac": {"effective_coordination_number": 5.03, "oxygen_bond_angstrom": 2.476, "share_of_its_oxygens_on_Si": 0.64, "share_of_its_oxygens_on_Hf": 0.18}, "Ce": {"effective_coordination_number": 4.81, "oxygen_bond_angstrom": 2.245, "share_of_its_oxygens_on_Si": 0.52, "share_of_its_oxygens_on_Hf": 0.55}}, "Si_O_Si_bridges": 36, "oxygens_on_one_Si": 24, "O_O_bonds": 0}, "HSE06_on_that_structure": {"vacuum_step_hafnia_less_silica_eV": -1.67, "slab_gap_eV": 2.215}, "structure_from_the_learned_potentials": {"cell_angstrom": [10.5, 10.5, 29.0], "elements": "O Si Si O O Si Si O O Si O O Si O O O O O Si O O O O O O O O O Si O O Si O O O Si Si O O O Si O O O Si O O Si O O Si Si Si O Si O O O O Si O O Si Si Si O Si Si O O O O Hf Hf O Hf Hf O O O Hf Hf O O O O O O O O O O Hf O O O Hf Hf Hf O O O O O O Hf O Hf O O O O O O O O O Hf Hf Hf O O O Hf O O O Hf O O Hf Hf Hf O O Hf O O Hf O O Hf O Hf O Ac O Ac O Ce Ce O Ce O O Ce O Ce O O O O O Ce O O O", "tags": "10001011111010010011000010101010111011110000100001011100011010100010011012111211221212221212222112122111222112121122222121111112121121222211112211111111111111111111111", "positions_angstrom": [[9.983, 0.079, 9.918], [2.773, 7.508, 5.941], [5.548, 6.995, 6.746], [3.584, 1.217, 7.686], [4.261, 9.992, 9.908], [3.217, 6.475, 8.452], [0.608, 8.817, 14.771], [7.002, 3.614, 12.949], [7.878, 6.876, 12.12], [7.348, 8.379, 12.503], [8.687, 2.352, 9.037], [2.497, 7.604, 7.541], [4.501, 9.469, 11.461], [8.548, 8.969, 5.784], [0.393, 4.509, 6.52], [7.767, 5.172, 15.369], [6.854, 7.806, 7.257], [10.115, 5.268, 8.883], [3.697, 0.957, 9.324], [0.413, 2.193, 12.278], [9.142, 8.653, 8.354], [6.147, 5.694, 5.984], [2.276, 0.732, 5.554], [8.913, 0.657, 7.321], [1.707, 4.088, 10.755], [10.33, 0.14, 5.176], [2.299, 1.254, 10.125], [8.212, 4.478, 7.227], [3.021, 5.563, 18.942], [4.796, 1.503, 5.404], [0.82, 4.453, 13.778], [2.027, 4.667, 6.474], [2.942, 6.733, 9.978], [8.441, 9.377, 11.713], [4.93, 1.962, 9.648], [0.05, 9.358, 8.774], [5.386, 3.49, 9.434], [4.129, 0.212, 12.446], [7.425, 8.412, 14.087], [3.35, 8.384, 11.892], [6.69, 4.342, 6.684], [7.545, 0.778, 5.06], [4.416, 7.71, 5.789], [2.776, 3.269, 6.064], [0.408, 2.872, 13.787], [5.593, 3.934, 7.827], [2.401, 5.958, 5.506], [9.656, 5.201, 7.336], [9.346, 6.672, 6.725], [10.283, 5.122, 16.452], [8.824, 0.057, 5.789], [3.209, 4.205, 11.452], [2.669, 6.946, 11.56], [0.834, 8.398, 9.715], [1.202, 10.078, 5.881], [2.55, 5.073, 7.962], [4.798, 6.534, 8.106], [1.144, 6.856, 11.962], [4.243, 4.35, 10.174], [6.364, 1.635, 5.817], [6.75, 3.608, 10.294], [6.475, 1.238, 7.399], [8.527, 0.18, 10.748], [3.366, 1.736, 6.171], [7.773, 1.135, 8.383], [0.888, 9.844, 7.472], [7.691, 3.172, 11.544], [8.456, 7.984, 7.049], [6.737, 3.186, 5.572], [3.407, 5.643, 12.259], [7.394, 0.107, 9.574], [1.851, 8.677, 5.288], [7.829, 8.712, 16.063], [4.594, 2.127, 23.514], [1.885, 9.408, 15.674], [2.696, 8.287, 17.081], [10.053, 6.096, 18.405], [2.842, 0.978, 23.938], [9.054, 4.134, 11.487], [8.756, 1.447, 16.742], [2.84, 10.044, 22.411], [6.346, 10.043, 22.409], [6.22, 7.367, 16.412], [4.593, 3.38, 21.932], [9.416, 3.063, 14.473], [6.345, 8.67, 23.879], [9.844, 8.669, 23.89], [8.104, 8.632, 21.927], [2.813, 9.583, 20.314], [2.841, 6.231, 23.939], [6.278, 7.339, 19.391], [4.593, 0.655, 22.123], [9.841, 4.789, 22.415], [8.093, 5.908, 22.119], [6.344, 0.978, 23.937], [5.198, 1.651, 19.054], [8.014, 8.496, 19.648], [4.593, 7.377, 23.511], [1.044, 3.336, 19.654], [1.085, 8.631, 21.927], [8.095, 3.382, 21.93], [8.443, 7.206, 17.747], [9.705, 9.125, 15.516], [1.372, 1.796, 14.552], [1.092, 0.658, 22.122], [2.84, 4.79, 22.417], [4.592, 5.905, 22.124], [9.634, 0.85, 18.489], [10.005, 2.14, 20.098], [6.345, 3.419, 23.885], [4.24, 9.293, 17.886], [8.095, 0.658, 22.119], [2.718, 2.472, 19.003], [7.778, 1.76, 19.064], [1.092, 3.38, 21.935], [2.839, 8.67, 23.879], [6.343, 6.23, 23.938], [8.095, 2.125, 23.513], [6.343, 4.791, 22.414], [4.55, 3.268, 19.779], [4.594, 8.63, 21.927], [6.371, 4.258, 20.202], [2.885, 4.665, 20.353], [8.753, 3.382, 16.407], [8.414, 4.558, 18.169], [4.341, 4.796, 18.335], [8.14, 9.743, 18.056], [8.095, 7.377, 23.51], [0.978, 7.726, 18.046], [9.839, 3.417, 23.889], [1.475, 5.448, 15.464], [0.916, 8.933, 19.727], [1.09, 7.378, 23.512], [3.508, 3.04, 12.528], [9.84, 6.226, 23.94], [9.843, 10.039, 22.413], [9.843, 0.974, 23.94], [1.091, 5.906, 22.124], [4.657, 8.717, 19.741], [9.701, 9.947, 20.228], [6.697, 3.126, 16.445], [8.252, 3.42, 19.889], [2.843, 3.42, 23.89], [1.092, 2.124, 23.517], [4.186, 1.55, 16.122], [4.82, 3.282, 14.583], [1.522, 5.142, 18.428], [9.87, 6.844, 10.618], [2.725, 3.805, 15.804], [8.671, 5.231, 13.646], [6.354, 1.012, 17.392], [9.807, 7.441, 19.926], [6.502, 5.903, 17.642], [0.293, 2.646, 17.761], [3.303, 7.122, 19.173], [2.024, 0.592, 12.484], [0.802, 9.591, 13.325], [0.1, 2.956, 10.064], [6.35, 9.731, 20.288], [8.251, 1.59, 11.551], [6.612, 10.241, 15.855], [5.94, 8.801, 11.783], [0.956, 10.423, 18.316], [2.251, 1.782, 16.76], [9.957, 4.739, 20.162], [3.003, 6.576, 16.259], [0.736, 7.19, 14.694]]}, "structure_after_r2SCAN": {"cell_angstrom": [10.5, 10.5, 29.0], "elements": "O Si Si O O Si Si O O Si O O Si O O O O O Si O O O O O O O O O Si O O Si O O O Si Si O O O Si O O O Si O O Si O O Si Si Si O Si O O O O Si O O Si Si Si O Si Si O O O O Hf Hf O Hf Hf O O O Hf Hf O O O O O O O O O O Hf O O O Hf Hf Hf O O O O O O Hf O Hf O O O O O O O O O Hf Hf Hf O O O Hf O O O Hf O O Hf Hf Hf O O Hf O O Hf O O Hf O Hf O Ac O Ac O Ce Ce O Ce O O Ce O Ce O O O O O Ce O O O", "tags": "10001011111010010011000010101010111011110000100001011100011010100010011012111211221212221212222112122111222112121122222121111112121121222211112211111111111111111111111", "positions_angstrom": [[10.052, 0.218, 9.82], [2.773, 7.508, 5.941], [5.548, 6.995, 6.746], [3.584, 1.217, 7.686], [4.241, 9.946, 9.818], [3.217, 6.475, 8.452], [0.711, 9.226, 14.54], [6.902, 3.837, 12.731], [7.987, 6.979, 11.595], [7.602, 8.447, 12.188], [8.644, 2.415, 8.979], [2.497, 7.604, 7.541], [4.71, 9.518, 11.354], [8.548, 8.969, 5.784], [0.393, 4.509, 6.52], [7.105, 5.366, 15.015], [6.854, 7.806, 7.257], [10.115, 5.268, 8.883], [3.745, 0.95, 9.297], [0.319, 2.359, 12.032], [9.142, 8.653, 8.354], [6.147, 5.694, 5.984], [2.276, 0.732, 5.554], [8.913, 0.657, 7.321], [1.595, 4.316, 10.726], [10.33, 0.14, 5.176], [2.375, 1.356, 10.093], [8.212, 4.478, 7.227], [2.868, 5.778, 18.185], [4.796, 1.503, 5.404], [0.751, 4.651, 13.494], [2.027, 4.667, 6.474], [2.931, 6.687, 10.005], [8.765, 9.521, 11.747], [5.04, 1.875, 9.636], [0.05, 9.358, 8.774], [5.376, 3.432, 9.374], [4.139, 0.175, 12.325], [7.661, 8.075, 13.754], [4.077, 8.096, 11.891], [6.69, 4.342, 6.684], [7.545, 0.778, 5.06], [4.416, 7.71, 5.789], [2.776, 3.269, 6.064], [0.21, 3.11, 13.504], [5.593, 3.934, 7.827], [2.401, 5.958, 5.506], [9.656, 5.201, 7.336], [9.346, 6.672, 6.725], [9.925, 5.605, 15.802], [8.824, 0.057, 5.789], [3.129, 4.143, 11.309], [3.063, 6.891, 11.634], [0.869, 8.447, 9.728], [1.202, 10.078, 5.881], [2.55, 5.073, 7.962], [4.798, 6.534, 8.106], [1.639, 7.039, 12.245], [4.114, 4.194, 10.017], [6.364, 1.635, 5.817], [6.733, 3.68, 10.19], [6.475, 1.238, 7.399], [8.642, 0.277, 10.724], [3.366, 1.736, 6.171], [7.773, 1.135, 8.383], [0.888, 9.844, 7.472], [7.687, 3.269, 11.423], [8.456, 7.984, 7.049], [6.737, 3.186, 5.572], [3.676, 5.455, 12.194], [7.466, 0.122, 9.596], [1.851, 8.677, 5.288], [7.806, 8.96, 15.63], [4.351, 2.464, 22.914], [1.898, 9.982, 15.439], [2.673, 8.349, 16.474], [9.824, 6.423, 17.815], [2.6, 1.316, 23.338], [9.049, 4.188, 11.324], [8.701, 1.528, 16.099], [2.598, 10.382, 21.81], [6.103, 10.38, 21.809], [6.039, 7.784, 15.972], [4.35, 3.717, 21.332], [9.213, 3.368, 14.118], [6.103, 9.007, 23.279], [9.601, 9.006, 23.29], [7.862, 8.969, 21.327], [2.614, 9.857, 19.704], [2.598, 6.568, 23.339], [6.118, 7.619, 18.968], [4.351, 0.993, 21.523], [9.598, 5.126, 21.815], [7.85, 6.245, 21.519], [6.102, 1.315, 23.337], [4.944, 1.903, 18.432], [7.823, 8.806, 19.135], [4.35, 7.715, 22.91], [0.742, 3.636, 19.105], [0.842, 8.969, 21.327], [7.853, 3.719, 21.33], [8.234, 7.554, 17.237], [9.712, 9.337, 15.098], [1.071, 1.991, 14.316], [0.85, 0.996, 21.521], [2.597, 5.128, 21.817], [4.349, 6.242, 21.524], [9.337, 1.164, 17.982], [9.692, 2.471, 19.62], [6.102, 3.757, 23.285], [4.096, 9.587, 17.295], [7.852, 0.996, 21.518], [2.41, 2.682, 18.592], [7.561, 2.276, 18.226], [0.849, 3.718, 21.334], [2.596, 9.008, 23.278], [6.1, 6.567, 23.337], [7.852, 2.463, 22.912], [6.1, 5.129, 21.814], [4.278, 3.468, 19.233], [4.351, 8.967, 21.327], [6.105, 4.551, 19.619], [2.607, 5.028, 19.682], [8.494, 3.455, 16.041], [8.126, 4.965, 17.605], [4.162, 4.857, 17.721], [7.891, 10.056, 17.536], [7.852, 7.715, 22.91], [0.964, 8.059, 17.562], [9.596, 3.755, 23.288], [1.371, 5.598, 15.218], [0.723, 9.305, 19.134], [0.847, 7.716, 22.911], [3.321, 2.944, 12.378], [9.597, 6.563, 23.339], [9.601, 10.377, 21.812], [9.6, 1.312, 23.34], [0.848, 6.243, 21.523], [4.466, 8.998, 19.165], [9.437, 10.267, 19.662], [6.49, 3.1, 15.897], [7.993, 3.795, 19.289], [2.6, 3.758, 23.29], [0.849, 2.462, 22.916], [4.017, 1.753, 15.572], [4.676, 3.787, 14.39], [1.332, 5.436, 17.641], [10.396, 6.668, 10.803], [2.438, 3.91, 15.531], [8.284, 5.53, 13.448], [6.019, 1.081, 16.752], [9.646, 7.788, 19.323], [6.183, 6.278, 17.191], [-0.135, 3.065, 17.279], [3.33, 7.312, 18.434], [2.156, 0.916, 12.403], [0.939, 9.775, 13.025], [0.03, 3.011, 9.916], [6.122, 10.068, 19.681], [8.227, 1.686, 11.494], [6.588, 10.394, 15.156], [6.298, 9.206, 11.594], [0.695, 10.864, 17.831], [2.094, 1.838, 16.369], [9.741, 5.103, 19.546], [3.155, 6.485, 15.952], [1.255, 7.693, 14.831]]}, "run_times": ["melt and quench of 2 cells with the learned potential PET-MAD, 64 runs (167 atoms): 2,176 to 5,663 s each on 4 vCPUs (AMD EPYC, Intel Xeon).", "r²SCAN relaxation, 126 runs (167 atoms): 623 to 8,731 s each on 16 vCPUs (AMD EPYC, Intel Xeon).", "HSE06 single point, 4 runs (167 atoms): 1,169 to 1,828 s each on 16 vCPUs (AMD EPYC, Intel Xeon).", "r²SCAN relaxation, with no result as it passed its time limit: 21,604 s on 16 vCPUs (Intel Xeon)."]}